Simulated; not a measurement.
{"formula": "Sc2MgGa2", "space_group": "P4/mbm", "property": "Raman spectrum", "method": {"name": "harmonic modes at Γ, from force constants by perturbation theory in r²SCAN", "program": "The DFT code, with our own scripts for the modes and their symmetries", "known_error": "In our tests on 8 metals, half of 23 measured Raman lines were met within 2.1%, but three were 13 to 15% off."}, "notes": ["The lines' areas aren't calculated.", "The k-points can move a metal's low modes far: in our tests a denser mesh raised one by half in one metal, and made a large imaginary one real in another."], "caution": "Some of these results are doubtful; see the notes after them.", "structure": {"cell": {"a": 7.135, "c": 3.907}, "sites": [["Sc", "4g", 0.1732, 0.6732, 0], ["Mg", "2b", 0, 0, 0.5], ["Ga", "4h", 0.3754, 0.8754, 0.5]], "relaxed_in": "r²SCAN", "starting_structure": "a measured one from the Crystallography Open Database"}, "values": {"lines_allowed_by_symmetry": 8, "strongest_line_cm-1": null, "strongest_line_percent_of_area": null, "strongest_line_efficiency_1e-9_per_cm_per_sr": null, "total_efficiency_1e-9_per_cm_per_sr": null, "lines": [{"frequency_cm-1": 124, "symmetry": "B1g", "kinetic_energy_and_motion": "Ga 52%, Sc 48%"}, {"frequency_cm-1": 129, "symmetry": "Eg", "kinetic_energy_and_motion": "Ga 92%"}, {"frequency_cm-1": 155, "symmetry": "A1g", "kinetic_energy_and_motion": "Ga 54%, Sc 46%"}, {"frequency_cm-1": 171, "symmetry": "B1g", "kinetic_energy_and_motion": "Sc 52%, Ga 48%"}, {"frequency_cm-1": 187, "symmetry": "B2g", "kinetic_energy_and_motion": "Sc 99%"}, {"frequency_cm-1": 200, "symmetry": "Eg", "kinetic_energy_and_motion": "Sc 92%"}, {"frequency_cm-1": 216, "symmetry": "B2g", "kinetic_energy_and_motion": "Ga 99%"}, {"frequency_cm-1": 258, "symmetry": "A1g", "kinetic_energy_and_motion": "Sc 54%, Ga 46%"}], "optical_modes_by_where_symmetry_allows_them": {"Raman": "2A1g + 2B1g + 2B2g + 2Eg", "infrared": "2A2u + 5Eu", "neither Raman nor infrared": "A1u + 2A2g + 2B1u"}}, "ground_state": {"method": "r²SCAN", "program": "dft", "energy_above_hull_meV_per_atom": 0, "magnetic_order": "none"}, "notes_on_the_results": {"notes": ["In r²SCAN the crystal has no gap, so any laser would be in resonance.", "A separate calculation of its harmonic spectrum, by frozen waves, found no imaginary mode at its own wavevectors."]}, "run_times": {"this_property": ["r²SCAN DFPT Γ-point phonons with their ground state (10 atoms, 448 k-points): 7.2 min on 16 vCPUs (AMD EPYC)."]}}